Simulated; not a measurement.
{"formula": "Sr8PtBi5", "space_group": "I-4", "property": "plasma frequency and Fermi velocity", "method": {"name": "r²SCAN+rVV10", "program": "The DFT code and BoltzTraP2 26.3.1", "known_error": "In our tests on 28 metals, its plasma frequencies missed the measured ones by 13% in the median and were mostly too high, most of all in the magnets Fe and FeSn, at 1.7 and 2.6 times the measured."}, "notes": ["BoltzTraP2 interpolated the bands from 75 irreducible k-points. The sums over the Fermi surface are at 300 K, without spin–orbit coupling. The plasma frequency is Drude's, unscreened. All electrons are taken to have one mean free path λ, which isn't calculated. Correlations that make electrons heavier are left out."], "caution": "The crystal's structure or ground state is in some doubt; see the notes after the results.", "structure": {"cell": {"a": 9.948, "c": 10.032}, "sites": [["Sr", "8g", 0.0649, 0.3089, 0.9533], ["Sr", "8g", 0.0769, 0.1756, 0.3052], ["Pt", "2a", 0, 0, 0], ["Bi", "2c", 0, 0.5, 0.25], ["Bi", "8g", 0.1267, 0.2479, 0.6295]], "relaxed_in": "r²SCAN+rVV10", "starting_structure": "a calculated one from the Alexandria database"}, "values": {"plasma_frequency_eV": 1.21, "rms_fermi_velocity_1e5_m_per_s": 1.75, "resistivity_times_mean_free_path_1e-16_ohm_m2": 64.2, "lowest_plasma_frequency_eV": 1.07, "highest_plasma_frequency_eV": 1.27, "resistivity_times_mean_free_path_along_best_axis_1e-16_ohm_m2": 59.7, "resistivity_times_mean_free_path_along_worst_axis_1e-16_ohm_m2": 75.9}, "ground_state": {"method": "r²SCAN+rVV10", "program": "dft", "energy_above_hull_meV_per_atom": 66, "magnetic_order": "none"}, "notes_on_the_results": {"notes": ["The plasma frequency is 1.27 eV in the ab plane and 1.07 along c, with a root mean square of 1.21. On their own k-mesh, these sums have 0.65 states per eV and atom at the Fermi level.", "The resistivity times λ is 59.7 × 10⁻¹⁶ Ω m² in the ab plane and 75.9 along c, with a harmonic mean of 64.2.", "The remaining notes are on the crystal's structure and ground state.", "The ground state's Fermi level lies about 0.3 eV below a gap of about 0.8 eV, with 1 hole between them for every 14 atoms.", "Spin–orbit coupling takes the ground state's density of states at the Fermi level from 0.59 to 0.42 per eV per atom. So large a change may come from a sharp peak, and is then unreliable."]}, "run_times": {"this_property": ["r²SCAN+rVV10 single point with band energies, 3 runs (14 atoms, 96 k-points): from 21 s (bands at 32 k-points) to 2.2 min (bands at 320 k-points) on 16 vCPUs (Intel Xeon), summing to 3.1 min.", "BoltzTraP2, band interpolation and Boltzmann transport, 2 runs (14 atoms, 5 bands): 3 s (32 irreducible k-points) and 3 s (75 irreducible k-points) on 4 vCPUs (AMD EPYC).", "Together these used 50 vCPU-minutes."]}}